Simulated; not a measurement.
{"formula": "BaCuCrSe3", "space_group": "P2_1/m", "property": "effective masses", "method": {"name": "r²SCAN without spin–orbit coupling or phonons, as the bare bands' conductivity masses, averaged over each edge's carriers at 300 K", "program": "The DFT code and BoltzTraP2 26.3.1", "known_error": "We have no test on magnets, whose masses depend strongly on the functional."}, "notes": ["A carrier's mass is the harmonic mean over directions.", "The distance to the next band is the least at one k-point, among the states within 0.1 eV of the edge.", "The moments are held in their order, which a real crystal may have lost at 300 K. Another order, even of nearly the same energy, can halve or double a heavy mass.", "The remaining notes are on the crystal's structure and ground state.", "r²SCAN can choose the wrong magnetic order, or give one to a crystal that really has none."], "caution": "Some of these results are doubtful; see the notes after them.", "structure": {"cell": {"a": 8.128, "b": 3.98, "c": 9.095, "beta": 107.73}, "sites": [["Ba", "2e", 0.2109, 0.25, 0.2603], ["Cu", "2e", 0.0742, 0.25, 0.5864], ["Cr", "2e", 0.6707, 0.25, 0.149], ["Se", "2e", 0.1244, 0.25, 0.866], ["Se", "2e", 0.5369, 0.25, 0.858], ["Se", "2e", 0.7575, 0.25, 0.4471]], "relaxed_in": "r²SCAN", "starting_structure": "a calculated one from the Alexandria database"}, "values": {"electron_mass_mₑ": 2.9, "electron_masses_by_direction_mₑ": {"along b": 1.2, "along c": 6.1, "normal to the bc plane": 22}, "electron_density_of_states_mass_mₑ": 4.0, "effective_density_of_conduction_states_at_300_K_per_cm3": 2e+20, "distance_to_the_next_conduction_band_of_its_spin_eV": 0.0, "hole_mass_mₑ": 0.94, "hole_masses_by_direction_mₑ": {"along b": 0.34, "at 6° from the normal to the bc plane": 4.1, "at 6° from c": 33}, "hole_density_of_states_mass_mₑ": 2.1, "effective_density_of_valence_states_at_300_K_per_cm3": 7.8e+19, "distance_to_the_next_valence_band_of_its_spin_eV": 0.01}, "ground_state": {"method": "r²SCAN", "program": "dft", "energy_above_hull_meV_per_atom": 17, "magnetic_order": "antiferromagnetic"}, "notes_on_the_results": {"notes": ["The gap of these bands, 0.47 eV, is well under HSE06's, 1.07, but HSE06 can overstate the gaps of such compounds, so either may be the nearer.", "The real crystal may be a metal, without these band edges.", "The magnetic cell is twice as large as the crystal's primitive cell. That folds the bands, so the next band can be the same one, brought from another wavevector.", "The remaining notes are on the crystal's structure and ground state.", "Without a U, the gap in r²SCAN of a compound with moments on an open d shell can be several times too narrow."]}, "run_times": {"this_property": ["r²SCAN single point with band energies, 6 runs (24 atoms, 72 k-points, spin-polarised): from 53 s (bands at 35 k-points) to 4.1 min (bands at 320 k-points) on 16 vCPUs (AMD EPYC), summing to 17 min.", "BoltzTraP2, band interpolation and Boltzmann transport (24 atoms, 14 bands, 613 irreducible k-points): 27 s on 4 vCPUs (AMD EPYC).", "Together these used 4.5 vCPU-hours."]}}